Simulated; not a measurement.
{"formula": "SrScBS4", "space_group": "P2_1/m", "property": "electric field gradients and quadrupole couplings", "method": {"name": "r²SCAN", "program": "dft", "known_error": "In our tests on 74 crystals, 83 quadrupole couplings of various elements lay typically 10% from the measured ones, and within 25% four times in five, though small ones can be far off."}, "notes": ["The gradients are for atoms at rest. Vzz is the tensor's principal value of largest size. A coupling is the size of eQVzz/h, for the isotope's tabulated quadrupole moment Q (Stone, IAEA, INDC(NDS)-0833, 2021). A site's number counts its element's sites in the structure's order.", "The remaining notes are on the crystal's structure and ground state.", "The gap in r²SCAN is typically 20 to 30% too narrow, by our tests."], "caution": "Some of these results are doubtful; see the notes after them.", "structure": {"cell": {"a": 5.992, "b": 6.264, "c": 7.788, "beta": 107.39}, "sites": [["Sr", "2e", 0.2315, 0.25, 0.433], ["Sc", "2e", 0.269, 0.25, 0.9464], ["B", "2e", 0.7216, 0.25, 0.8228], ["S", "2e", 0.9111, 0.25, 0.6576], ["S", "2e", 0.9194, 0.25, 0.0668], ["S", "4f", 0.4873, 0.509, 0.2194]], "relaxed_in": "r²SCAN", "starting_structure": "a calculated one from the Alexandria database"}, "values": {"sites": {"Sr": {"Vzz_1e21_V_per_m2": -3.01, "asymmetry": 0.84, "isotope": "87Sr", "quadrupole_coupling_size_MHz": 22.2, "highest_NQR_line_MHz": 3.48}, "Sc": {"Vzz_1e21_V_per_m2": 3.28, "asymmetry": 0.8, "isotope": "45Sc", "quadrupole_coupling_size_MHz": 17.4, "highest_NQR_line_MHz": 3.48}, "B": {"Vzz_1e21_V_per_m2": 0.24, "asymmetry": 0.56, "Vzz_axis": "towards a neighbouring S", "isotope": "11B", "quadrupole_coupling_size_MHz": 0.24, "highest_NQR_line_MHz": 0.126}, "S1": {"Vzz_1e21_V_per_m2": 8.85, "asymmetry": 0.27, "isotope": "33S", "quadrupole_coupling_size_MHz": 14.9, "highest_NQR_line_MHz": 7.52}, "S2": {"Vzz_1e21_V_per_m2": 8.64, "asymmetry": 0.25, "isotope": "33S", "quadrupole_coupling_size_MHz": 14.5, "highest_NQR_line_MHz": 7.32}, "S3": {"Vzz_1e21_V_per_m2": 7.24, "asymmetry": 0.11, "isotope": "33S", "quadrupole_coupling_size_MHz": 12.1, "highest_NQR_line_MHz": 6.08}}}, "ground_state": {"method": "r²SCAN", "program": "dft", "energy_above_hull_meV_per_atom": 81, "magnetic_order": "none"}, "notes_on_the_results": {"notes": ["By Löwdin's projections, B's p orbital along the axis of Vzz holds 0.77 electrons, and the two across it 0.78 each on average. These counts move charge from anions to cations, so they compare only between sites with like neighbours, and to about 0.03 electron. In our tests an imbalance of under 0.2 electron followed the gradient poorly.", "Where the asymmetry is near 1, Vzz's sign and axis say little."]}, "run_times": {"this_property": ["r²SCAN single point with electric field gradients (14 atoms, 150 k-points): 5 s on 16 vCPUs (AMD EPYC).", "r²SCAN single point (14 atoms, 150 k-points): 10 s on 16 vCPUs (AMD EPYC).", "Together these used 4.0 vCPU-minutes."]}}